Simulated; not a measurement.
{"step": "RhCl(CO)2* → Rh(CO)2* + Cl*", "covered_by": "H*, 12 in the cell, or 11.9 a nm²", "face": "Rh(111)", "about": "Part of a network of reactions for the thermal atomic layer deposition of Rh on itself. The slab was cut from the crystal at rev-vdW-DF2's lattice (a = 3.811 Å), and is 6.6 Å thick, with its lowest 50% of atoms held. In rev-vdW-DF2's tests of this slab with Cl, CO and an adatom, a finer k-mesh than the energies' moved an energy of adsorption by up to 0.01 eV (0.6%), a wider cell (where the site was the same) by 0.04 eV (2.1%), and more held layers by 0.06 eV (3.0%), where the percentages are of those energies' mean size. The clean slab has no moment in rev-vdW-DF2, but r²SCAN+rVV10 has a magnetic state that is 3 meV an atom lower, which isn't used.", "method": "Plane-wave PAW DFT in our DFT code. rev-vdW-DF2 made the structures and vibrations, from starts that learned potentials proposed, and r²SCAN+rVV10, optB88-vdW and RPBE are single points on those structures. optB88-vdW is close kin to rev-vdW-DF2, so their agreement shows little. RPBE has no dispersion, so it binds large fragments too weakly, to the slab and to each other. A star marks what is adsorbed. Energies are electronic, with no zero-point energy unless they say so. PET-MAD ran with D3 dispersion. The slab is Rh64, with its lowest 32 atoms held, in a cell of 1.01 nm² by 25 Å, with a dipole correction. Its k-mesh is 2×2 shifted for structures and 3×3 shifted for energies, which are extrapolated from a Gaussian smearing of 0.2 eV. Each energy had a search for lower electronic states. rev-vdW-DF2's also tested for a magnet, and the other methods have spin only where it found one. In a bond or a structure the slab's atoms are marked (s) and the layer's (l), and z is from the slab's highest atom under the layer alone. Atoms count as bonded within 1.22 times the sum of their covalent radii plus 0.1 Å, and hollows of different stacking aren't told apart. Wavenumbers are with the slab held still, so by the reduced mass the stretch of a bond to one of its atoms is too low, by up to about half where that atom is much the lighter. The layer is held still too, so the stretch of a heavy atom's bond to one of its light atoms can be several times too low. The layer's copies are spectators, and whatever the equation names is added to them. Every structure has that same count, which stay whole on the slab but are arranged anew, and its energy is taken against the layer alone, as its own search arranged it, which needn't be the lowest way. What is added can squeeze the spectators into the rest of a small cell, which can cost more than on a wide face at this coverage. Only a metal atom that is added, bare or in a complex, may bond to spectators, and not if one of its ligands is their like. Any other bond to one counts as another species, and so as another step. Whether such a layer would form, or last at a process's temperature, isn't tested here. Each reactant and product is at its lowest found, in a cell of its own with the whole layer. But RhCl(CO)2* was sought by landing the free molecule, so a lower form may lie behind a barrier. A path may pass through such a form, and the values still count from the given one.", "the_layer_alone_in_rev-vdW-DF2": {"copies_by_their_bonds": {"H to 3 Rh": 12}}, "search": "The learned potential PET-MAD began 18 scans and 40 guesses with the bonds half made, tried tops in 80 further arrangements of the spectators, and refined the lowest. DFT tried 3 of its lowest paths, and a lower one may exist. Moves between sites, of the spectators too, are taken to be faster than the step.", "known_errors": ["Against 15 barriers of small molecules on Ru, Rh, Ir and NiAl, derived from measurements (three are those of functionals that match molecular beams, one of them RPBE), the mean absolute error was 0.41 eV (46% of the mean size) in rev-vdW-DF2, 0.50 (55%) in r²SCAN+rVV10, 0.35 (39%) in optB88-vdW and 0.16 (18%) in RPBE. On average rev-vdW-DF2 put the 7 from the gas 0.56 eV (77%) too low, the 5 splittings on the surface 0.29 eV (31%) too low and the 3 recombinations 0.28 eV (22%) too high. In rev-vdW-DF2, 29 differences between them of over 0.2 eV (0.87 on average) were 58% off, and 86% had the right sign. So rev-vdW-DF2 missed our pass mark (0.2 eV and 25%, with differences under 50% off and 85% right in sign). RPBE met it. Trends between faces are barely tested. No measured case had a halogen, a precursor or a large ligand, or was on Mo or a silicide.", "In all 26 whole reactions that were checked against tabulated enthalpies (of metal halides, carbonyls and RuO₄), all four methods put the way from the gaseous precursor to the film too far uphill, by a mean 1.6 to 1.9 eV a molecule (47% to 57% of the mean size). Their spread doesn't show this error, and how it's shared among the steps is unknown.", "That check is of clean faces. Among spectators only two values were checked, water's binding among O on Ru and CO's barrier to burning among O on Rh (with 0.44 of a layer, against the measured 0.5), and the mean absolute error was 0.18 eV (20% of the mean size) in rev-vdW-DF2, 0.33 (37%) in r²SCAN+rVV10, 0.18 (21%) in optB88-vdW and 0.27 (30%) in RPBE. These are too few for a pass.", "A lower arrangement may exist. A fragment that is no step's reactant has seldom had such a start.", "Of 161 random states and tops on covered faces, a search twice as long from another seed found one lower by over 0.1 eV for 29 (18%), by 1.12 eV at most, and only a higher one for 25. It found one for 1 of the 2 that had none.", "In 14 random cases with no spin in the narrower cells, VASP's r²SCAN+rVV10 gave the saddles' heights over their two ends within 0.008 eV of this program's on average (1.0% of their mean size), and 0.04 eV at worst."], "outcome": "The top is a saddle that was converged on DFT's forces, with a negative curvature along its mode. DFT relaxations from its two sides gave the structures before and after it. Those could stop at 0.05 eV/Å, so either may be a shelf and no true minimum.", "top_above_the_reactants_eV": {"covered": {"rev-vdW-DF2": 0.33, "r²SCAN+rVV10": 0.37, "optB88-vdW": 0.32, "RPBE": 0.17, "range": "0.20 eV, 67% of their mean size (0.05 eV without RPBE)"}, "clean": {"rev-vdW-DF2": 0.23, "r²SCAN+rVV10": 0.25, "optB88-vdW": 0.24, "RPBE": 0.19}}, "top_above_the_free_molecule_eV": {"covered": {"rev-vdW-DF2": -2.45, "r²SCAN+rVV10": -2.82, "optB88-vdW": -2.46, "RPBE": -1.04, "range": "1.78 eV, 81% of their mean size (0.37 eV without RPBE)", "signs": "agree"}, "clean": {"rev-vdW-DF2": -3.34, "r²SCAN+rVV10": -3.88, "optB88-vdW": -3.3, "RPBE": -1.73}}, "rise_of_the_top_from_the_clean_face_eV": {"rev-vdW-DF2": 0.89, "r²SCAN+rVV10": 1.06, "optB88-vdW": 0.84, "RPBE": 0.69, "range": "0.37 eV, 43% of their mean size (0.22 eV without RPBE)", "signs": "agree"}, "entrance": "PET-MAD pressed the molecule through the layer onto the slab and lifted it off in several ways, and DFT relaxed only the highest point of the lowest one or two, with the height of its centre held and springs that keep its bonds from stretching far, which can raise it. A point whose layer then moved by over 0.8 Å is passed over, so the easiest way in may be lower. It lay 2.6 Å from the slab, and at -0.53 eV against the free molecule in rev-vdW-DF2. So no clear barrier over the gas was seen, but the potential may hide one further in.", "rates": {"about": "By transition-state theory, at kT/h over the highest in free energy of the top and the two sides, with no tunnelling, diffusion or count of equivalent paths. Where two fragments meet, a constant is per site, and is to be multiplied by both coverages. The adsorbate's atoms vibrate harmonically on a rigid slab, with imaginary modes and those under 50 cm⁻¹ raised to that, which understates the entropy of what is loosely bound. They leave out the layer's own vibrations and the entropy of its arrangements. The products apart have no energy here, so no rise to them is counted.", "°C": [200, 300, 400], "forward": {"rev-vdW-DF2_zero_point_change_to_the_top_eV": -0.01, "rev-vdW-DF2_prefactor_over_the_top_at_300_°C_per_s": "1.2e+13", "log10_rate_constant_per_s": {"rev-vdW-DF2": [9.7, 10.3, 10.7], "r²SCAN+rVV10": [9.2, 9.9, 10.4], "optB88-vdW": [9.7, 10.3, 10.8], "RPBE": [11.3, 11.6, 11.9], "range": [2.1, 1.7, 1.5], "range_without_RPBE": [0.5, 0.4, 0.4]}}, "from_the_gas": {"about": "Of an ideal gas that is trapped at every collision, and then either leaves or takes this step, on 15 sites a nm². It assumes a free way to where the path begins, which may be a ready hole in the layer, so the real chance may be orders of magnitude lower.", "collisions_per_site_and_s_at_10_Pa": [5800.0, 5300.0, 4900.0], "log10_chance_per_collision_if_the_way_in_is_free": {"rev-vdW-DF2": [0.0, 0.0, 0.0], "r²SCAN+rVV10": [0.0, 0.0, 0.0], "optB88-vdW": [0.0, 0.0, 0.0], "RPBE": [0.0, 0.0, 0.0], "range": [0.0, 0.0, 0.0], "range_without_RPBE": [0.0, 0.0, 0.0]}}}, "in_rev-vdW-DF2": {"apart": {"RhCl(CO)2*": "Rh to 3 Rh; C to 1 Rh; Cl to 1 Rh"}, "along_the_path": {"before": {"eV_against_the_top_on_the_structures_mesh": -0.03, "parting_Rh1–Cl6_Å": 2.77, "bonded": "Rh to 3 Rh; Cl to 2 Rh; Rh to a spectator's H"}, "top": {"eV_against_the_top_on_the_structures_mesh": 0.0, "parting_Rh1–Cl6_Å": 3.33, "bonded": "Rh to 3 Rh; Cl to 2 Rh; Rh to a spectator's H"}, "after": {"eV_against_the_top_on_the_structures_mesh": -0.01, "parting_Rh1–Cl6_Å": 3.61, "bonded": "Rh to 3 Rh; Cl to 3 Rh; Rh to a spectator's H"}}, "at_the_top": {"bonds_to_the_slab_Å": {"Rh1–Rh(s)": [2.61, 2.64, 2.82], "Cl6–Rh(s)": [2.41, 2.42]}, "own_bonds_Å": {"Rh1–C2": 1.88, "C2–O3": 1.15, "Rh1–C4": 1.87, "C4–O5": 1.15}, "bader_charge_e": -0.21, "bader_charges_e": {"Rh1": 0.37, "C2": 0.99, "O3": -1.09, "C4": 0.99, "O5": -1.1, "Cl6": -0.36}, "work_function_eV": {"the_layer_alone": 5.45, "with_it": 5.54}, "wavenumbers_cm-1": "5i 32 41 45 71 77 91 147 152 227 355 375 416 441 458 511 1985 2033", "to_the_nearest_spectators_Å": ["Rh1–H(l) 1.99", "Cl6–H(l) 2.98", "Cl6–H(l) 2.98"], "structure_Å": "Rh1 0.00 0.00 2.14; C2 -0.90 0.87 3.55; O3 -1.47 1.38 4.41; C4 0.52 -1.48 3.16; O5 0.79 -2.40 3.80; Cl6 1.98 2.67 1.99; Rh(s) 1.07 -0.96 -0.04; Rh(s) -0.26 1.38 -0.09; Rh(s) -1.56 -0.96 0.01; Rh(s) 1.07 3.68 -0.01; Rh(s) 2.40 1.37 0.00; H(l) -1.52 0.70 1.06; H(l) 3.82 0.57 0.95; H(l) 1.08 5.31 0.94"}}, "run_times": ["a search for a fragment's layers with the learned potential PET-MAD (88 atoms): 686 s on 16 vCPUs (AMD EPYC).", "anneals by molecular dynamics, and relaxations with a learned potential, and not DFT (76 atoms): 61 s on one shared H100.", "relaxations with a learned potential, and not DFT (76 atoms): 1 s on one shared H100.", "rev-vdW-DF2 relaxation of a slab in our DFT code, 4 runs (76 atoms): 27 to 31 s each on 16 vCPUs (AMD EPYC).", "rev-vdW-DF2 single point on a slab in our DFT code, with a search for lower electronic states, 4 runs (76 to 82 atoms): 24 to 1,042 s each on 16 vCPUs (AMD EPYC, Intel Xeon).", "a search for a fragment's poses with the learned potential PET-MAD (70 atoms): 605 s on 16 vCPUs (AMD EPYC).", "a search for a step's saddles with the learned potential PET-MAD, 2 runs (70 to 82 atoms): 454 to 1,052 s each on 16 vCPUs (AMD EPYC).", "a search for a fragment's poses among spectators with the learned potential PET-MAD (82 atoms): 812 s on 16 vCPUs (Intel Xeon).", "rev-vdW-DF2 search for a saddle and its ends in our DFT code, with the learned potential PET-MAD choosing the steps (82 atoms): 646 s on 16 vCPUs (AMD EPYC).", "r²SCAN+rVV10 single point on a slab in our DFT code, with a search for lower electronic states, 2 runs (76 to 82 atoms): 157 to 164 s each on 16 vCPUs (AMD EPYC).", "optB88-vdW single point on a slab in our DFT code, with a search for lower electronic states, 2 runs (76 to 82 atoms): 105 to 125 s each on 16 vCPUs (Intel Xeon).", "RPBE single point on a slab in our DFT code, with a search for lower electronic states, 2 runs (76 to 82 atoms): 100 to 149 s each on 16 vCPUs (Intel Xeon).", "rev-vdW-DF2 force constants of an adsorbate by finite differences in our DFT code (82 atoms): 968 s on 16 vCPUs (Intel Xeon)."]}